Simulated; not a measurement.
{"formula": "CsKSnF4", "space_group": "I4mm", "property": "band gap", "method": {"name": "HSE06, without phonons or spin–orbit coupling, but for the values that name the coupling", "program": "dft"}, "notes": ["The change that spin–orbit coupling makes to the gap is from HSE06 made self-consistent with it.", "Coordinates of k are in the reciprocal axes of the conventional cell."], "values": {"band_gap_eV": 4.65, "gap_type": "indirect", "valence_top_at": "zone-boundary point k = (0.5, 0.5, 0)", "conduction_bottom_at": "zone-boundary point k = (0, 0, 1)", "least_direct_gap_eV": 4.94, "least_direct_gap_at": "zone-boundary point k = (0.5, 0.5, 0)", "band_gap_with_spin_orbit_eV": 4.65, "least_direct_gap_with_spin_orbit_eV": 4.88}, "structure": {"cell": {"a": 4.27, "c": 16.836}, "sites": [["Cs", "2a", 0, 0, 0], ["K", "2a", 0, 0, 0.3262], ["Sn", "2a", 0, 0, 0.6937], ["F", "2a", 0, 0, 0.4733], ["F", "2a", 0, 0, 0.8182], ["F", "4b", 0, 0.5, 0.2282]], "relaxed_in": "r²SCAN+rVV10", "starting_structure": "a calculated one from the Alexandria database"}, "ground_state": {"method": "r²SCAN+rVV10", "program": "dft", "energy_above_hull_meV_per_atom": 75, "band_gap_eV": 4.01, "band_gap_with_spin_orbit_eV": 4.0, "magnetic_order": "none"}, "notes_on_the_results": {"on_the_method": {"known_error": "In our tests on ten ionic halides to which it gave 4 to 6 eV, HSE06 was 1.1 to 2.6 eV narrower than the measured band gap."}}, "run_times": {"this_property": ["HSE06 single point with band energies, 2 runs (7 atoms): 13 s (25 k-points, bands at 3 k-points) and 15 s (75 k-points, bands at 4 k-points) on 16 vCPUs (Intel Xeon).", "HSE06+SOC single point with band energies (7 atoms, 25 k-points, bands at 3 k-points): 40 s on 16 vCPUs (AMD EPYC).", "Together these used 18 vCPU-minutes."]}}